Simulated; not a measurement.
{"formula": "Sr4Zn6F19", "space_group": "I23", "property": "phonon spectrum", "method": {"name": "harmonic phonons by finite displacements in r²SCAN", "program": "The DFT code for the forces and phonopy 4.13 for the interpolation, with our own scripts for the force constants and sums", "known_error": "In our tests on crystals that r²SCAN makes metals without moments, the entropy at 298 K was typically 2% from the measured one and at worst 13% too low (13 crystals), the highest optical frequency at Γ, without any longitudinal shift, typically 4% and at worst 14% (14), and the zone's boundary wasn't tested."}, "notes": ["The force constants are from frozen waves at 3 distinct wavevectors, on a superlattice that is at least 15 Å across.", "The electrons are smeared by 0.15 eV, which weakens any anomaly that comes from the Fermi surface.", "The sums over the modes are given whether or not the crystal survives to each temperature, and leave out anharmonicity, thermal expansion and the electrons' part.", "The k-points can move a metal's low modes far: in our tests a denser mesh raised one by half in one metal, and made a large imaginary one real in another.", "An instability that the Fermi surface causes between the calculated wavevectors could be missed, as could a weak one to a uniform strain.", "The Debye temperature is that of a Debye spectrum with the same mean frequency, and can lie far from the usual one, which rests on the sound waves.", "The dispersion's lines are in the reciprocal axes of the conventional cell, and run from Γ up to the wave that doubles the primitive cell. A point with * is interpolated, which is least sure for the lowest branches, and can make a real mode imaginary."], "caution": "Some of these results are doubtful; see the notes after them.", "structure": {"cell": {"a": 9.11}, "sites": [["Sr", "8c", 0.1629, 0.1629, 0.1629], ["Zn", "12e", 0.166, 0.5, 0], ["F", "2a", 0, 0, 0], ["F", "12d", 0.341, 0, 0], ["F", "24f", 0.0535, 0.2866, 0.6856]], "relaxed_in": "r²SCAN", "starting_structure": "a calculated one from the Alexandria database"}, "values": {"has_imaginary_modes": false, "highest_frequency_cm-1": 407, "optical_frequencies_at_gamma_cm-1": [80, 80, 80, 92, 92, 92, 100, 100, 100, 110, 110, 110, 110, 110, 119, 134, 136, 136, 136, 139, 139, 139, 146, 146, 146, 149, 149, 161, 161, 161, 167, 167, 167, 173, 188, 188, 188, 201, 201, 201, 219, 219, 219, 220, 220, 231, 231, 231, 242, 246, 246, 246, 255, 255, 262, 268, 268, 276, 276, 276, 284, 284, 284, 299, 299, 299, 306, 306, 306, 328, 328, 328, 341, 341, 341, 354, 355, 355, 395, 395, 395, 406, 406, 406], "frequencies_at_zone_boundary_cm-1": {"N": [54, 56, 61, 65, 83, 84, 85, 90, 90, 94, 100, 103, 106, 109, 113, 115, 116, 121, 121, 123, 125, 128, 133, 138, 139, 142, 142, 148, 152, 155, 161, 165, 166, 167, 170, 173, 178, 181, 185, 192, 197, 198, 200, 204, 207, 214, 214, 219, 229, 229, 231, 235, 238, 242, 243, 247, 247, 251, 258, 263, 270, 273, 276, 279, 285, 287, 289, 290, 296, 297, 308, 310, 319, 323, 338, 343, 351, 355, 367, 374, 383, 384, 389, 392, 396, 402, 404], "H": [65, 65, 65, 72, 72, 72, 80, 80, 80, 93, 93, 93, 106, 106, 116, 116, 116, 121, 121, 121, 131, 131, 137, 137, 137, 140, 153, 153, 153, 158, 165, 165, 165, 170, 170, 176, 176, 176, 194, 194, 200, 200, 200, 207, 207, 207, 215, 215, 215, 232, 232, 232, 242, 242, 242, 253, 255, 255, 255, 257, 257, 267, 267, 267, 280, 298, 298, 298, 307, 307, 315, 315, 315, 324, 324, 324, 335, 357, 357, 357, 384, 394, 394, 394, 403, 403, 403]}, "dispersion_cm-1": {"(ζ, 0, 0)": {"ζ = 0": [0, 0, 0, 80, 80, 80, 92, 92, 92, 100, 100, 100, 110, 110, 110, 110, 110, 119, 134, 136, 136, 136, 139, 139, 139, 146, 146, 146, 149, 149, 161, 161, 161, 167, 167, 167, 173, 188, 188, 188, 201, 201, 201, 219, 219, 219, 220, 220, 231, 231, 231, 242, 246, 246, 246, 255, 255, 262, 268, 268, 276, 276, 276, 284, 284, 284, 299, 299, 299, 306, 306, 306, 328, 328, 328, 341, 341, 341, 354, 355, 355, 395, 395, 395, 406, 406, 406], "ζ = 1/2*": [41, 43, 72, 74, 75, 81, 87, 88, 91, 92, 98, 100, 101, 107, 113, 114, 115, 123, 125, 129, 129, 132, 135, 136, 138, 141, 145, 149, 150, 153, 159, 163, 168, 169, 172, 179, 181, 184, 184, 193, 196, 199, 200, 202, 207, 215, 216, 221, 225, 229, 232, 235, 240, 243, 247, 250, 255, 258, 260, 263, 268, 271, 272, 277, 281, 286, 288, 298, 300, 300, 306, 315, 319, 322, 331, 340, 346, 348, 358, 369, 385, 386, 392, 396, 400, 401, 406], "ζ = 1": [65, 65, 65, 72, 72, 72, 80, 80, 80, 93, 93, 93, 106, 106, 116, 116, 116, 121, 121, 121, 131, 131, 137, 137, 137, 140, 153, 153, 153, 158, 165, 165, 165, 170, 170, 176, 176, 176, 194, 194, 200, 200, 200, 207, 207, 207, 215, 215, 215, 232, 232, 232, 242, 242, 242, 253, 255, 255, 255, 257, 257, 267, 267, 267, 280, 298, 298, 298, 307, 307, 315, 315, 315, 324, 324, 324, 335, 357, 357, 357, 384, 394, 394, 394, 403, 403, 403]}, "(ζ, ζ, 0)": {"ζ = 0": [0, 0, 0, 80, 80, 80, 92, 92, 92, 100, 100, 100, 110, 110, 110, 110, 110, 119, 134, 136, 136, 136, 139, 139, 139, 146, 146, 146, 149, 149, 161, 161, 161, 167, 167, 167, 173, 188, 188, 188, 201, 201, 201, 219, 219, 219, 220, 220, 231, 231, 231, 242, 246, 246, 246, 255, 255, 262, 268, 268, 276, 276, 276, 284, 284, 284, 299, 299, 299, 306, 306, 306, 328, 328, 328, 341, 341, 341, 354, 355, 355, 395, 395, 395, 406, 406, 406], "ζ = 1/4*": [30, 33, 58, 74, 82, 84, 88, 91, 93, 95, 98, 100, 101, 104, 110, 114, 117, 122, 127, 130, 132, 136, 138, 138, 140, 140, 145, 145, 147, 150, 162, 165, 166, 166, 171, 175, 177, 187, 189, 191, 192, 194, 200, 209, 216, 218, 221, 223, 228, 229, 232, 238, 241, 242, 244, 247, 253, 262, 263, 270, 272, 275, 276, 279, 282, 284, 288, 292, 299, 303, 306, 310, 321, 328, 337, 339, 344, 351, 358, 366, 371, 390, 393, 395, 400, 404, 406], "ζ = 1/2": [54, 56, 61, 65, 83, 84, 85, 90, 90, 94, 100, 103, 106, 109, 113, 115, 116, 121, 121, 123, 125, 128, 133, 138, 139, 142, 142, 148, 152, 155, 161, 165, 166, 167, 170, 173, 178, 181, 185, 192, 197, 198, 200, 204, 207, 214, 214, 219, 229, 229, 231, 235, 238, 242, 243, 247, 247, 251, 258, 263, 270, 273, 276, 279, 285, 287, 289, 290, 296, 297, 308, 310, 319, 323, 338, 343, 351, 355, 367, 374, 383, 384, 389, 392, 396, 402, 404]}, "(ζ, ζ, ζ)": {"ζ = 0": [0, 0, 0, 80, 80, 80, 92, 92, 92, 100, 100, 100, 110, 110, 110, 110, 110, 119, 134, 136, 136, 136, 139, 139, 139, 146, 146, 146, 149, 149, 161, 161, 161, 167, 167, 167, 173, 188, 188, 188, 201, 201, 201, 219, 219, 219, 220, 220, 231, 231, 231, 242, 246, 246, 246, 255, 255, 262, 268, 268, 276, 276, 276, 284, 284, 284, 299, 299, 299, 306, 306, 306, 328, 328, 328, 341, 341, 341, 354, 355, 355, 395, 395, 395, 406, 406, 406], "ζ = 1/2*": [66, 66, 66, 70, 71, 80, 80, 80, 97, 97, 97, 100, 114, 114, 114, 114, 117, 120, 120, 120, 125, 130, 130, 130, 138, 138, 138, 150, 157, 161, 161, 161, 161, 167, 167, 167, 180, 180, 180, 196, 196, 196, 201, 209, 214, 214, 214, 222, 222, 222, 222, 240, 240, 240, 243, 245, 247, 247, 247, 258, 273, 273, 273, 283, 283, 283, 294, 294, 294, 303, 311, 317, 317, 317, 344, 356, 356, 356, 373, 376, 376, 376, 383, 398, 398, 398, 402], "ζ = 1": [65, 65, 65, 72, 72, 72, 80, 80, 80, 93, 93, 93, 106, 106, 116, 116, 116, 121, 121, 121, 131, 131, 137, 137, 137, 140, 153, 153, 153, 158, 165, 165, 165, 170, 170, 176, 176, 176, 194, 194, 200, 200, 200, 207, 207, 207, 215, 215, 215, 232, 232, 232, 242, 242, 242, 253, 255, 255, 255, 257, 257, 267, 267, 267, 280, 298, 298, 298, 307, 307, 315, 315, 315, 324, 324, 324, 335, 357, 357, 357, 384, 394, 394, 394, 403, 403, 403]}}, "density_of_states": {"bin_width_cm-1": 25, "percent_of_modes": [0, 1, 4, 8, 9, 10, 8, 8, 7, 9, 7, 8, 5, 4, 4, 5, 3]}, "mean_frequency_cm-1": 214, "mean_frequency_by_element_cm-1": {"Sr": 121, "Zn": 174, "F": 245}, "debye_temperature_of_the_mean_frequency_K": 410, "widest_gap_cm-1": 0, "zero_point_energy_meV_per_atom": 39.7, "vibrational_free_energy_meV_per_atom": {"50 K": 39, "100 K": 37, "200 K": 22, "298 K": -3, "600 K": -120, "1000 K": -335}, "vibrational_entropy_J_per_K_mol_atoms": {"50 K": 2.2, "100 K": 8.3, "200 K": 19.9, "298 K": 28.5, "600 K": 45.0, "1000 K": 57.5}, "isochoric_heat_capacity_J_per_K_mol_atoms": {"50 K": 5.0, "100 K": 12.8, "200 K": 20.2, "298 K": 22.5, "600 K": 24.3, "1000 K": 24.7}, "isochoric_specific_heat_at_298_K_J_per_g_K": 0.592, "mean_on_site_force_constant_N_per_m": {"Sr": 86, "Zn": 154, "F": 76}, "rms_displacement_along_one_axis_at_298_K_Å": {"Sr": 0.096, "Zn": 0.098, "F": 0.114}, "rms_displacement_along_one_axis_at_0_K_Å": {"Sr": 0.043, "Zn": 0.045, "F": 0.066}}, "ground_state": {"method": "r²SCAN", "program": "dft", "energy_above_hull_meV_per_atom": 84, "magnetic_order": "none"}, "notes_on_the_results": {"notes": ["The zone's boundary is listed only where a wave doubles the cell. The softest mode there has 54% of its kinetic energy on Zn, 31% on F and 16% on Sr, and moves the atoms mostly across the wavevector. Zn moves furthest.", "The spectrum has no gap wider than 6 cm⁻¹.", "It's calculated as a metal, without LO–TO splitting, so if the real crystal has a gap, the top of each band of modes may be too low.", "The remaining notes are on the crystal's structure and ground state.", "The ground state's Fermi level lies about 1.0 eV above a gap of about 5.1 eV, with 1 electron between them for every 29 atoms.", "In our runs, under 1% of the halogen-rich crystals that began from a measured structure were metals without moments. So the real crystal may distort, split its valences or take moments, and have a gap, though HSE06 seldom opened one in such a metal's own structure."]}, "run_times": {"this_property": ["r²SCAN single point (29 atoms, 128 k-points): 63 s on 4 vCPUs (Intel Xeon).", "r²SCAN single point, 68 runs: from 44 s (29 atoms, 128 k-points) to 2.9 min (58 atoms, 64 k-points) on 16 vCPUs (Intel Xeon), summing to 1.8 h.", "phonopy, phonon spectrum and thermal properties from given force constants (29 atoms): 2 s on 4 vCPUs (AMD EPYC).", "phonopy, phonon density of states from given force constants (29 atoms): 1 s on 4 vCPUs (AMD EPYC).", "phonopy, phonon dispersion from given force constants (29 atoms): 1 s on 4 vCPUs (AMD EPYC).", "Together these used 28 vCPU-hours."]}}